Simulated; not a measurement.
{"material": "amorphous SiO₂/largely crystalline HfO₂ with an oxide layer of 50% Ce and 50% In", "family": "dipole layers between amorphous silica and largely crystalline hafnia", "design": {"dopant": "Ce", "codopant": "In", "share": 50}, "added_cations_1e14_per_cm2": {"Ce": 3.63, "In": 3.63}, "method": "Learned potentials made this structure. NEP89 quenched the two films, and PET-MAD relaxed them, and then, with every mass set to 25 u, melted the middle of the stack at 5000 K, held it at 3200 K for 4.5 ps, cooled it to 1400 K in 9 ps and then to 100 K, and relaxed it. r²SCAN at 500 eV (PAW, Γ point, dipole correction) then relaxed it for up to 12 steps, towards 0.12 eV/Å. Atoms tagged 0 stayed where the potentials put them, and those tagged 2 moved as one body. The undoped stacks' and crystalline oxides' values were calculated beforehand in the DFT code, with the same PAW files. A threshold shift is the vacuum step of a blank, which is the same stack with a layer of HfO₂, less this stack's.", "check_against_measurements": "This method missed its check: for six elements, differences between mean shifts were 0.32 V off, where 0.25 was allowed and predicting no change gives 0.44. That supports a large change's direction, and not its size. The other quantities are unchecked. No measured shift was compared for Ce. No measured shift was compared for In.", "limits": "There is no silicon channel, gate metal or fixed charge, and the layer was put at the interface by hand. The potentials have no explicit long-range electrostatics. PET-MAD's energies favour large dipoles more than r²SCAN's do, so it probably exaggerates differences between layers. The slab's free faces can set its gap. The melt's height is fixed by an assumed volume for each oxide, which the added thickness mostly repeats.", "note": "This is one small glass. Its step scatters from glass to glass by 0.6 to 1.2 V, depending on the layer, so only the mean of many is a prediction. A state's shares are as the DFT code divides it among the atoms, and another division would give other shares.", "zero_of_the_shifts": "The blank only adds HfO₂ to HfO₂, which should shift nothing, yet its vacuum step lies 0.26 ± 0.05 V from that of the stack with no layer, for an unknown cause. So the zero of these shifts is unsure by about that much, and those from the blank were mostly more negative than the measured ones.", "threshold_shift_of_all_cells_V": {"mean": -0.339, "standard_error": 0.061, "cells": 121, "mean_from_the_stack_with_no_layer": -0.083}, "r2SCAN": {"vacuum_step_hafnia_less_silica_eV": -0.154, "slab_gap_eV": 0.885, "highest_filled_state_shares": {"Si": 0.01, "O": 0.92, "Hf": 0.01, "In": 0.01, "Ce": 0.06}, "lowest_empty_state_shares": {"Si": 0.0, "O": 0.03, "Hf": 0.0, "In": 0.0, "Ce": 0.97}, "threshold_shift_V": -1.711, "largest_force_left_eV_per_angstrom": 0.089, "dopants": {"Ce": {"effective_coordination_number": 5.56, "oxygen_bond_angstrom": 2.266, "share_of_its_oxygens_on_Si": 0.42, "share_of_its_oxygens_on_Hf": 0.42}, "In": {"effective_coordination_number": 4.71, "oxygen_bond_angstrom": 2.124, "share_of_its_oxygens_on_Si": 0.59, "share_of_its_oxygens_on_Hf": 0.29}}, "Si_O_Si_bridges": 39, "oxygens_on_one_Si": 17, "O_O_bonds": 0}, "structure_from_the_learned_potentials": {"cell_angstrom": [10.5, 10.5, 29.0], "elements": "Si O O O O Si O Si O O O O O O O O Si O O O O Si Si O Si Si Si Si O O O O O O O O O Si O O O Si Si O O O Si O Si Si Si Si O O Si O O O O O O O Si Si O O Si Si O Si O O O O O O O Hf O O O O O O Hf Hf Hf Hf Hf Hf Hf O O Hf Hf Hf Hf Hf Hf Hf Hf Hf Hf O O O O O Hf O O O Hf O O Hf O O O O O O O O O O O O O Hf O O Hf O O O O O Hf O O O O O O O In Ce Ce O Ce O In O O In O O O Ce In O O O O O", "tags": "0000011001100101111111111000100010000001101111100111010010010100111111102211121211121211122221211111122122122111212211122212221222112222111221121111111111111111111111", "positions_angstrom": [[9.438, 1.567, 7.239], [3.667, 6.087, 7.399], [10.252, 8.343, 5.619], [7.912, 2.169, 7.392], [0.241, 3.894, 8.52], [1.248, 8.514, 10.946], [8.341, 8.063, 16.362], [0.986, 3.529, 7.147], [6.335, 0.138, 7.154], [6.882, 5.517, 11.346], [7.226, 0.306, 11.06], [3.45, 8.221, 8.922], [4.907, 9.695, 5.262], [1.454, 2.05, 10.551], [9.073, 8.654, 8.118], [3.932, 6.682, 14.142], [1.654, 5.685, 11.578], [6.551, 2.899, 11.32], [0.655, 3.234, 12.872], [6.162, 4.813, 14.83], [2.052, 7.1, 10.806], [6.325, 6.847, 10.602], [9.359, 0.637, 14.963], [2.572, 4.325, 11.479], [9.914, 4.823, 9.58], [6.342, 1.71, 7.509], [2.511, 9.424, 8.332], [1.383, 8.343, 5.822], [1.507, 9.243, 12.287], [2.467, 2.821, 7.269], [5.47, 8.047, 7.202], [5.261, 2.635, 6.693], [6.058, 9.848, 15.922], [9.355, 0.16, 6.458], [1.267, 4.969, 6.473], [10.402, 2.577, 6.383], [9.43, 6.233, 8.859], [3.481, 10.419, 5.674], [10.253, 1.352, 8.633], [1.593, 9.914, 9.676], [5.519, 6.459, 9.227], [2.72, 5.62, 6.152], [4.232, 0.977, 12.841], [8.689, 3.99, 10.238], [5.945, 1.746, 9.078], [0.262, 6.322, 18.163], [1.887, 2.863, 11.933], [7.583, 8.795, 5.873], [6.082, 9.27, 6.338], [6.175, 1.479, 10.655], [7.489, 9.447, 16.589], [9.086, 7.698, 9.409], [2.229, 6.995, 5.388], [9.972, 0.335, 11.118], [9.071, 9.065, 6.53], [2.196, 9.582, 5.103], [8.122, 0.983, 13.916], [1.453, 8.596, 7.428], [3.56, 4.339, 5.486], [7.69, 7.754, 10.232], [3.37, 10.364, 7.314], [10.187, 8.218, 10.522], [4.518, 7.212, 8.211], [3.714, 2.834, 6.172], [7.19, 8.167, 13.652], [0.271, 5.287, 10.857], [7.648, 4.081, 11.523], [2.328, 6.524, 14.471], [2.871, 1.863, 12.754], [0.453, 0.906, 10.03], [4.782, 0.985, 11.322], [3.457, 1.497, 5.243], [0.24, 9.871, 21.87], [3.745, 2.097, 22.078], [0.405, 1.053, 18.146], [8.626, 0.132, 16.364], [2.092, 0.764, 19.961], [7.243, 0.624, 23.459], [5.401, 3.523, 20.264], [7.239, 9.87, 21.872], [5.198, 1.623, 13.997], [7.32, 6.53, 18.422], [0.465, 3.594, 18.094], [5.491, 7.031, 23.89], [7.3, 4.994, 19.797], [3.743, 0.623, 23.458], [2.012, 2.227, 18.548], [7.207, 10.298, 19.813], [1.963, 7.506, 18.564], [1.991, 8.462, 22.355], [8.992, 3.215, 22.374], [8.99, 4.589, 23.844], [1.993, 1.774, 23.894], [9.113, 7.497, 18.512], [5.492, 8.461, 22.354], [0.25, 10.195, 19.706], [4.555, 0.74, 15.922], [5.494, 2.386, 18.55], [5.437, 7.445, 18.45], [3.71, 4.898, 19.785], [3.797, 10.108, 19.73], [7.241, 5.881, 23.469], [3.741, 5.882, 23.468], [5.517, 8.757, 20.18], [8.991, 7.03, 23.89], [5.49, 9.836, 23.821], [9.1, 6.052, 20.021], [1.989, 4.589, 23.843], [5.493, 3.213, 22.375], [1.796, 7.852, 15.192], [3.72, 8.738, 18.232], [5.426, 0.834, 20.031], [0.241, 5.88, 23.468], [1.993, 3.448, 20.209], [3.74, 4.621, 21.889], [0.242, 0.624, 23.458], [3.857, 1.012, 17.984], [7.111, 9.097, 18.166], [2.696, 0.499, 15.512], [0.24, 4.622, 21.888], [5.491, 4.589, 23.843], [7.242, 4.623, 21.888], [2.016, 8.716, 20.21], [0.242, 2.1, 22.079], [8.994, 9.834, 23.822], [1.99, 7.03, 23.888], [8.999, 0.759, 19.845], [3.742, 7.345, 22.073], [0.241, 7.344, 22.071], [8.992, 8.46, 22.355], [0.32, 8.808, 18.252], [9.017, 3.553, 20.116], [1.994, 3.213, 22.374], [8.993, 1.773, 23.896], [7.241, 7.344, 22.072], [7.244, 2.099, 22.08], [7.07, 1.163, 18.209], [7.032, 3.762, 18.265], [0.239, 4.857, 19.706], [5.494, 1.774, 23.897], [1.993, 9.836, 23.823], [1.994, 6.033, 19.996], [8.964, 8.744, 20.148], [3.737, 9.87, 21.87], [5.326, 7.751, 11.419], [5.317, 2.558, 16.373], [7.457, 6.568, 15.136], [4.469, 5.032, 16.106], [8.967, 2.29, 18.008], [4.002, 9.957, 13.431], [10.237, 3.908, 14.721], [10.496, 1.723, 15.235], [6.933, 2.852, 14.517], [3.687, 3.604, 18.195], [1.449, 6.117, 13.128], [5.116, 8.185, 13.371], [3.671, 6.227, 18.068], [10.039, 9.873, 14.156], [5.65, 6.827, 16.458], [8.478, 9.775, 12.375], [1.678, 9.716, 14.317], [9.289, 5.613, 15.013], [8.451, 3.058, 15.962], [5.412, 6.032, 19.928], [2.318, 5.176, 15.409], [8.22, 3.841, 13.012]]}, "structure_after_r2SCAN": {"cell_angstrom": [10.5, 10.5, 29.0], "elements": "Si O O O O Si O Si O O O O O O O O Si O O O O Si Si O Si Si Si Si O O O O O O O O O Si O O O Si Si O O O Si O Si Si Si Si O O Si O O O O O O O Si Si O O Si Si O Si O O O O O O O Hf O O O O O O Hf Hf Hf Hf Hf Hf Hf O O Hf Hf Hf Hf Hf Hf Hf Hf Hf Hf O O O O O Hf O O O Hf O O Hf O O O O O O O O O O O O O Hf O O Hf O O O O O Hf O O O O O O O In Ce Ce O Ce O In O O In O O O Ce In O O O O O", "tags": "0000011001100101111111111000100010000001101111100111010010010100111111102211121211121211122221211111122122122111212211122212221222112222111221121111111111111111111111", "positions_angstrom": [[9.438, 1.567, 7.239], [3.667, 6.087, 7.399], [10.252, 8.343, 5.619], [7.912, 2.169, 7.392], [0.241, 3.894, 8.52], [1.195, 8.553, 10.913], [8.42, 8.534, 16.059], [0.986, 3.529, 7.147], [6.335, 0.138, 7.154], [6.868, 5.588, 11.3], [7.261, 0.429, 10.991], [3.45, 8.221, 8.922], [4.907, 9.695, 5.262], [1.56, 2.098, 10.409], [9.073, 8.654, 8.118], [3.81, 6.895, 13.944], [1.613, 5.751, 11.508], [6.502, 2.987, 11.291], [0.588, 3.314, 12.625], [6.194, 5.186, 14.592], [1.997, 7.15, 10.724], [6.295, 6.912, 10.582], [9.448, 1.018, 14.813], [2.576, 4.432, 11.382], [9.894, 4.825, 9.554], [6.342, 1.71, 7.509], [2.511, 9.424, 8.332], [1.383, 8.343, 5.822], [1.47, 9.25, 12.261], [2.467, 2.821, 7.269], [5.47, 8.047, 7.202], [5.261, 2.635, 6.693], [6.119, 10.246, 15.643], [9.355, 0.16, 6.458], [1.267, 4.969, 6.473], [10.402, 2.577, 6.383], [9.43, 6.233, 8.859], [3.481, 10.419, 5.674], [10.253, 1.352, 8.633], [1.591, 9.934, 9.655], [5.498, 6.457, 9.226], [2.72, 5.62, 6.152], [4.206, 1.102, 12.729], [8.641, 3.999, 10.152], [5.926, 1.812, 9.05], [0.275, 6.844, 17.817], [1.887, 2.961, 11.793], [7.583, 8.795, 5.873], [6.082, 9.27, 6.338], [6.17, 1.557, 10.618], [7.545, 9.888, 16.317], [9.059, 7.699, 9.401], [2.229, 6.995, 5.388], [10.066, 0.428, 11.123], [9.071, 9.065, 6.53], [2.196, 9.582, 5.103], [8.194, 1.255, 13.758], [1.453, 8.596, 7.428], [3.56, 4.339, 5.486], [7.647, 7.79, 10.168], [3.37, 10.364, 7.314], [10.137, 8.274, 10.502], [4.518, 7.212, 8.211], [3.714, 2.834, 6.172], [7.214, 8.474, 13.464], [0.22, 5.32, 10.834], [7.617, 4.158, 11.431], [2.236, 6.71, 14.36], [2.858, 1.996, 12.655], [0.515, 0.955, 9.997], [4.759, 1.045, 11.217], [3.457, 1.497, 5.243], [0.258, 10.441, 21.523], [3.763, 2.667, 21.731], [0.447, 1.57, 17.849], [8.677, 0.578, 16.207], [2.109, 1.322, 19.674], [7.261, 1.195, 23.112], [5.431, 4.09, 19.93], [7.257, 10.44, 21.525], [5.202, 1.785, 13.82], [7.346, 6.997, 18.004], [0.465, 4.11, 17.787], [5.509, 7.601, 23.543], [7.308, 5.518, 19.442], [3.761, 1.193, 23.11], [2.018, 2.761, 18.256], [7.219, 10.826, 19.486], [1.98, 8.039, 18.16], [2.009, 9.032, 22.008], [9.01, 3.785, 22.027], [9.008, 5.159, 23.497], [2.011, 2.345, 23.547], [9.135, 8.024, 18.192], [5.51, 9.031, 22.007], [0.276, 10.718, 19.374], [4.558, 1.062, 15.782], [5.516, 2.895, 18.274], [5.468, 7.976, 18.092], [3.728, 5.458, 19.448], [3.802, 10.634, 19.402], [7.259, 6.451, 23.122], [3.759, 6.452, 23.121], [5.518, 9.294, 19.817], [9.009, 7.6, 23.543], [5.508, 10.406, 23.474], [9.102, 6.6, 19.681], [2.007, 5.159, 23.496], [5.511, 3.783, 22.028], [1.737, 8.034, 15.128], [3.773, 9.299, 17.827], [5.434, 1.373, 19.744], [0.259, 6.451, 23.12], [2.017, 4.025, 19.872], [3.758, 5.191, 21.542], [0.26, 1.195, 23.111], [3.85, 1.543, 17.73], [7.161, 9.55, 17.879], [2.733, 0.742, 15.343], [0.258, 5.193, 21.541], [5.509, 5.16, 23.496], [7.26, 5.193, 21.541], [2.056, 9.266, 19.822], [0.26, 2.67, 21.732], [9.012, 10.404, 23.476], [2.008, 7.601, 23.541], [9.013, 1.292, 19.514], [3.76, 7.915, 21.726], [0.259, 7.914, 21.724], [9.01, 9.03, 22.008], [0.335, 9.334, 17.904], [9.018, 4.101, 19.764], [2.011, 3.784, 22.027], [9.011, 2.343, 23.549], [7.259, 7.914, 21.725], [7.262, 2.669, 21.733], [7.051, 1.653, 17.889], [7.01, 4.278, 17.913], [0.257, 5.412, 19.364], [5.512, 2.344, 23.55], [2.011, 10.406, 23.476], [2.018, 6.597, 19.616], [8.994, 9.293, 19.812], [3.755, 10.44, 21.523], [5.298, 7.814, 11.398], [5.308, 2.958, 16.061], [7.517, 6.905, 15.018], [4.494, 5.414, 15.855], [8.997, 2.792, 17.739], [3.949, 10.087, 13.298], [10.188, 4.259, 14.41], [10.538, 2.136, 15.102], [6.866, 3.144, 14.39], [3.729, 4.13, 17.872], [1.346, 6.208, 13.049], [5.122, 8.366, 13.326], [3.72, 6.756, 17.709], [10.126, 10.211, 14.089], [5.653, 7.347, 16.044], [8.525, 9.961, 12.372], [1.72, 9.905, 14.221], [9.338, 6.059, 14.692], [8.457, 3.493, 15.693], [5.44, 6.59, 19.571], [2.301, 5.375, 15.293], [8.242, 3.989, 12.897]]}, "run_times": ["melt and quench of 2 cells with the learned potential PET-MAD, 64 runs (166 atoms): 2,064 to 6,425 s each on 4 vCPUs (AMD EPYC, Intel Xeon).", "r²SCAN relaxation, 127 runs (166 atoms): 439 to 4,465 s each on 16 vCPUs (AMD EPYC, Intel Xeon).", "HSE06 single point, 4 runs (166 atoms): 802 to 1,595 s each on 16 vCPUs (AMD EPYC, Intel Xeon).", "r²SCAN relaxation, with no result as it passed its time limit: 21,604 s on 16 vCPUs (AMD EPYC)."]}